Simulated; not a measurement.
{"formula": "Rb2AgIrCl6", "space_group": "Fm-3m", "property": "band gap", "method": {"name": "HSE06, without phonons or spin–orbit coupling, but for the values that name the coupling", "program": "dft", "known_error": "We have no test on such crystals, and in our tests on nine compounds of Pd, Pt or Ir without moments, none an oxide, fluoride or chloride, HSE06 missed the measured gap by 0.3 eV on average, either way."}, "notes": ["In our tests on eight semiconductors of Ru or Ir, HSE06's gaps were 0.3 eV wider than measured on average, and r²SCAN's were the nearer in six.", "The change that spin–orbit coupling makes to the gap is from HSE06 made self-consistent with it."], "values": {"band_gap_eV": 2.2, "gap_type": "direct", "valence_top_at": "X", "conduction_bottom_at": "X", "least_direct_gap_eV": 2.2, "band_gap_with_spin_orbit_eV": 2.05, "least_direct_gap_with_spin_orbit_eV": 2.05}, "structure": {"cell": {"a": 9.998}, "sites": [["Rb", "8c", 0.25, 0.25, 0.25], ["Ag", "4a", 0, 0, 0], ["Ir", "4b", 0.5, 0.5, 0.5], ["Cl", "24e", 0.2639, 0, 0]], "relaxed_in": "r²SCAN+rVV10", "starting_structure": "a calculated one from the Alexandria database"}, "ground_state": {"method": "r²SCAN+rVV10", "program": "dft", "energy_above_hull_meV_per_atom": 0, "band_gap_eV": 1.08, "band_gap_with_spin_orbit_eV": 0.91, "magnetic_order": "none"}, "run_times": {"this_property": ["HSE06 single point, 2 runs (10 atoms): 9 s (4×4×4 k-mesh) and 9 s (16 k-points) on 16 vCPUs.", "HSE06+SOC single point (10 atoms, 16 k-points): 18 s on 16 vCPUs (AMD EPYC).", "Together these used 9.6 vCPU-minutes."]}}